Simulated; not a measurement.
{"material": "amorphous Al₃₅La₃₅Zr₃₀ oxide", "family": "optical oxide films and glasses", "design": {"base": "Zr", "second": "La", "second_percent": 35, "third": "Al", "third_percent": 35, "fourth": null, "fourth_percent": 0}, "nominal_atomic_percent": {"Al": 13.21, "La": 13.21, "O": 62.26, "Zr": 11.32}, "method": "One cell of this glass, which learned potentials quenched from the melt and DFT then relaxed. One cell's values scatter about the glass's. Springs kept the hot anions from pairing. So fast a quench leaves more disorder than a real glass has, and the composition may really crystallise or unmix. VASP then calculated the cells in r²SCAN+rVV10 at one k-point, without spin. A cell counts as relaxed if no force is over 0.15 eV/Å. A learned potential proposes how the ions follow a strain or a field, and directions in which it slides are pinned. That can leave one cell's modulus a fifth too high. The moduli are Voigt's averages, an upper bound. Neighbours are counted within 1.32 times the cation's usual distance to its three nearest anions, and their means are over the cations. The mean bond length averages each kind of bond's median. The formation energy is from the elements' crystals and molecules, whose runs had their own cutoff and k-meshes, with no correction. The electrons' responses are plain r²SCAN's. The spectrum is of independent electrons on a finer mesh, with the empty bands raised by HSE06's shift. Tauc's line is fitted where α is 30,000 to 200,000 per cm, and no gap is given where it ends well below the cells' lowest transitions. The index is at 633 nm, from ε∞ in a finite field, with that spectrum's dispersion.", "check_against_measurements": {"summary": "Against measurements on dense films and bulk glasses of oxides and oxynitrides, this method's mean error, and its root-mean-square error in a change, were: density 1% low and 5% (45 cases); Young's modulus 18% low and 21% (29 cases); index 1% high and 3% (34 cases); dielectric constant κ 3% low and 37% (76 cases); Tauc gap 13% low and 23% (31 cases, and 1 with no value). Over amorphous materials of all sorts, they were 1% high and 2% for 50 bond lengths, and 1% high and 13% for 53 coordination numbers. No formation energy or thermal conductivity was compared.", "properties": {"density": {"bar": "met", "least_change_taken_as_resolved": "12%"}, "Young's modulus": {"bar": "missed, with an error in a change of 21% (23% among films), against a bar of 11% and 64% for predicting no change", "least_change_taken_as_resolved": "26%"}, "refractive index": {"bar": "missed, with an error in a change of 4.1% among films, against a bar of 3.5% and 19% for predicting no change", "least_change_taken_as_resolved": "7%"}, "dielectric constant κ": {"bar": "missed, with an error in a change of 37% (45% among films), against a bar of 15% and 90% for predicting no change", "least_change_taken_as_resolved": "57%"}, "Tauc gap": {"bar": "missed, with an error in a change of 23%, against a bar of 9% and 39% for predicting no change", "least_change_taken_as_resolved": "26%"}, "mean bond length": {"bar": "missed, with an error in a change of 2.7% among films, against a bar of 2% and 22% for predicting no change", "least_change_taken_as_resolved": "4%"}, "mean coordination number": {"bar": "missed, with an error in a change of 13% (15% among films), against a bar of 10% and 69% for predicting no change", "least_change_taken_as_resolved": "17%"}}}, "known_limit": "In the comparison with measurements, five of nine films with much La or Zr had a calculated κ of 1.6 to 1.8 times the measured one, though two of LaLuO₃ had a third too little. So a rise in κ that comes from adding either may not be real.", "atoms_in_the_cell": {"Al": 13, "La": 13, "O": 61, "Zr": 11}, "density_g_per_cm3": 5.168, "youngs_modulus_gpa": 113.197, "mean_coordination": 5.892, "mean_bond_length_angstrom": 2.186, "formation_energy_ev_per_atom": -3.579, "bulk_modulus_gpa": 98.806, "shear_modulus_gpa": 43.236, "failures": [], "structure_from_the_learned_potential": {"cubic_cell_side_angstrom": 10.964, "positions_angstrom": {"Al": [[0.771, 5.037, 6.375], [9.34, 0.527, 6.054], [0.283, 3.896, 0.275], [3.434, 10.171, 0.611], [9.876, 4.627, 8.423], [8.409, 3.496, 5.929], [8.983, 7.918, 2.011], [0.342, 2.494, 6.055], [3.417, 6.195, 7.231], [1.837, 7.839, 5.132], [5.516, 8.215, 0.036], [10.398, 0.005, 0.168], [7.788, 10.155, 3.905]], "La": [[9.413, 7.332, 6.096], [4.855, 10.328, 3.588], [3.978, 3.719, 5.336], [6.499, 5.175, 8.355], [2.504, 2.062, 1.88], [2.135, 2.091, 8.794], [5.802, 0.173, 7.306], [0.58, 7.554, 0.1], [8.613, 1.861, 9.228], [8.304, 5.148, 0.47], [0.625, 5.39, 3.133], [9.646, 1.703, 2.91], [3.69, 5.366, 10.781]], "O": [[6.616, 0.726, 9.737], [5.502, 4.931, 3.259], [0.246, 3.097, 1.873], [3.453, 6.744, 8.865], [4.044, 9.039, 10.211], [6.783, 3.552, 5.255], [6.365, 6.811, 10.064], [10.09, 9.477, 10.274], [1.206, 8.383, 8.909], [5.004, 5.908, 6.512], [4.877, 7.908, 4.186], [3.314, 0.91, 10.895], [8.854, 0.801, 0.57], [4.37, 2.134, 3.589], [9.049, 4.955, 5.176], [8.432, 3.771, 7.657], [9.462, 8.974, 7.81], [0.156, 0.213, 1.713], [7.913, 9.253, 2.382], [7.342, 7.4, 7.496], [5.866, 1.437, 1.078], [9.549, 2.209, 5.391], [10.0, 3.693, 10.009], [1.105, 0.805, 4.029], [4.402, 1.564, 8.382], [4.532, 3.461, 1.039], [8.775, 5.922, 9.215], [6.986, 9.195, 10.45], [0.656, 3.872, 4.987], [8.943, 7.456, 0.319], [0.109, 0.791, 9.691], [8.061, 0.773, 7.178], [8.606, 6.308, 2.627], [2.297, 6.124, 1.561], [7.019, 3.416, 10.134], [2.924, 5.144, 3.968], [1.886, 3.558, 10.675], [2.391, 8.034, 3.473], [2.447, 4.842, 6.895], [0.67, 6.544, 5.244], [0.128, 3.45, 7.543], [7.852, 3.599, 2.509], [0.998, 9.364, 5.133], [10.714, 5.458, 0.829], [1.87, 9.263, 0.858], [7.375, 7.032, 4.909], [7.121, 0.633, 3.082], [4.589, 3.988, 9.179], [10.673, 8.287, 2.382], [5.188, 9.747, 1.253], [2.104, 2.085, 6.336], [6.671, 9.723, 5.211], [10.92, 0.582, 6.832], [10.665, 5.908, 7.501], [9.307, 10.56, 4.592], [2.92, 7.722, 6.486], [3.918, 10.857, 5.592], [4.874, 7.019, 1.212], [2.971, 10.778, 2.383], [2.148, 10.521, 7.861], [5.058, 8.995, 7.524]], "Zr": [[5.228, 2.258, 10.185], [5.878, 2.874, 2.509], [8.218, 7.962, 9.373], [3.903, 6.602, 2.931], [3.203, 8.773, 8.425], [7.434, 5.274, 3.939], [5.851, 7.838, 5.972], [0.116, 9.99, 8.469], [7.014, 10.796, 0.802], [1.152, 9.772, 2.852], [1.982, 0.137, 5.77]]}}, "structure_relaxed_by_dft": {"cubic_cell_side_angstrom": 10.994, "positions_angstrom": {"Al": [[0.658, 5.13, 6.379], [9.382, 0.501, 6.116], [0.318, 3.882, 0.222], [3.535, 10.22, 0.644], [9.833, 4.584, 8.372], [8.339, 3.445, 5.972], [9.051, 7.882, 1.916], [0.397, 2.613, 5.767], [3.362, 6.264, 7.225], [1.83, 7.914, 5.136], [5.534, 8.273, 0.055], [10.533, 0.086, 0.286], [7.842, 10.073, 3.937]], "La": [[9.342, 7.404, 6.182], [4.887, 10.558, 3.669], [3.954, 3.724, 5.368], [6.461, 5.1, 8.304], [2.535, 2.14, 1.87], [2.166, 2.15, 8.81], [5.841, 0.149, 7.375], [0.632, 7.472, 10.93], [8.649, 1.815, 9.305], [8.388, 5.075, 0.454], [0.687, 5.603, 3.068], [9.738, 1.713, 2.999], [3.814, 5.406, 10.75]], "O": [[6.668, 0.698, 9.852], [5.572, 5.008, 3.239], [0.25, 3.046, 1.785], [3.412, 6.795, 8.871], [4.139, 9.146, 10.208], [6.71, 3.544, 5.286], [6.251, 6.825, 10.019], [10.416, 9.532, 10.524], [1.244, 8.413, 8.868], [4.94, 5.931, 6.487], [4.73, 7.985, 4.177], [3.364, 0.925, 0.005], [8.939, 0.782, 0.638], [4.396, 2.153, 3.575], [8.929, 5.003, 5.355], [8.371, 3.673, 7.708], [9.439, 8.894, 8.088], [0.256, 0.167, 1.869], [8.031, 9.225, 2.38], [7.29, 7.348, 7.445], [5.934, 1.448, 1.16], [9.491, 2.187, 5.436], [10.07, 3.695, 9.967], [0.786, 1.34, 4.466], [4.433, 1.479, 8.498], [4.569, 3.493, 1.034], [8.643, 5.816, 9.198], [7.041, 9.183, 10.565], [0.538, 4.114, 4.881], [8.986, 7.418, 0.22], [0.133, 0.869, 9.794], [8.095, 0.727, 7.256], [8.693, 6.292, 2.604], [2.376, 6.117, 1.418], [7.019, 3.414, 10.195], [2.963, 4.969, 3.788], [1.938, 3.609, 10.66], [2.244, 7.705, 3.444], [2.367, 4.953, 6.819], [0.553, 6.73, 5.32], [0.042, 3.504, 7.356], [7.895, 3.608, 2.557], [1.294, 9.564, 4.843], [10.77, 5.444, 0.77], [2.08, 9.133, 0.854], [7.366, 7.136, 4.812], [7.219, 0.532, 3.107], [4.564, 3.922, 9.15], [10.769, 8.158, 2.25], [5.22, 9.796, 1.311], [2.135, 2.22, 6.416], [6.626, 9.739, 5.207], [10.909, 0.327, 6.949], [10.624, 5.96, 7.585], [9.317, 10.41, 4.754], [2.891, 7.811, 6.499], [3.919, 0.108, 5.668], [4.943, 7.065, 1.223], [2.944, 10.822, 2.454], [2.163, 10.602, 7.917], [5.063, 8.998, 7.49]], "Zr": [[5.267, 2.22, 10.265], [5.897, 2.962, 2.518], [8.07, 7.848, 9.384], [3.951, 6.559, 2.894], [3.239, 8.85, 8.442], [7.5, 5.321, 3.948], [5.8, 7.853, 5.904], [0.099, 10.017, 8.619], [7.086, 10.814, 0.89], [1.264, 9.547, 2.672], [1.949, 0.241, 5.88]]}}, "run_times": ["melt and quench on the learned potential PET-MAD-S 1.6 (with VASP's single points, to correct its pressure), 6 runs (98 to 101 atoms): 4,316 to 8,583 s each on 4 vCPUs (AMD EPYC, Intel Xeon).", "r²SCAN+rVV10 relaxation in VASP, 6 runs (98 to 101 atoms): 585 to 1,333 s each on 16 vCPUs (AMD EPYC).", "r²SCAN response to a field in VASP, 4 runs (98 to 101 atoms): 1,502 to 2,922 s each on 16 vCPUs (AMD EPYC, Intel Xeon).", "r²SCAN+rVV10 force constants in VASP, 4 runs (98 to 101 atoms): 592 to 876 s each on 16 vCPUs (AMD EPYC, Intel Xeon).", "r²SCAN+rVV10 elastic constants in VASP, 6 runs (98 to 101 atoms): 1,329 to 1,746 s each on 16 vCPUs (AMD EPYC, Intel Xeon).", "HSE06 levels in VASP, 4 runs (98 to 101 atoms): 287 to 410 s each on 16 vCPUs (AMD EPYC, Intel Xeon).", "r²SCAN optical spectrum in VASP, 4 runs (98 to 101 atoms): 823 to 1,177 s each on 16 vCPUs (AMD EPYC, Intel Xeon)."]}